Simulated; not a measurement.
{"formula": "RbAg2CrCl8", "space_group": "P-1", "property": "magnetic ground state among collinear orders", "method": {"name": "r²SCAN+U+rVV10 (U = 1 eV on Cr)", "program": "dft", "known_error": "On oxides and halides with a U in our tests, it told rightly whether a magnet has a net moment or is an antiferromagnet in 158 of 184, missed measured ordered moments by 0.3 μB on average, and gave an order to 10 of 11 that really have none. Its competing phases and elements may have used any of our builds. Put on one zero, their energies agreed within 0.13 meV per atom in nine of ten, but about one magnetic run in fifty ended in another state."}, "notes": ["The moments are spins alone, and a site's is that within a sphere whose radius is about 0.4 of its atom's shortest bond.", "A label such as Cl2 counts that element's sites, in the structure's order."], "caution": "Some of these results are doubtful; see the notes after them.", "values": {"magnetic_order": "antiferromagnetic", "kind_of_order_is_decided_in_this_method": true, "net_moment_μB_per_formula_unit": 0.0, "site_moments_μB": {"Ag": [0.37, -0.37], "Cr": [2.75, -2.75], "Cl2": [0.13, -0.13], "Cl3": [0.14, -0.14], "Cl4": [0.22, -0.22]}, "list_of_orders": [{"order": "the ground state's order (spins opposed in all of the Ag–Cr pairs at 3.29 Å, none of the Ag–Ag pairs at 3.57 Å, none of the Ag–Cr pairs at 4.49 Å and all of the Ag–Ag pairs at 6.49 Å)", "energy_meV_per_magnetic_atom": -11.3}, {"order": "spins opposed in all of the Ag–Cr pairs at 3.29 Å, none of the Ag–Ag pairs at 3.57 Å, all of the Ag–Cr pairs at 4.49 Å and all of the Ag–Ag pairs at 6.49 Å", "energy_meV_per_magnetic_atom": -10.8}, {"order": "spins opposed in none of the Ag–Cr pairs at 3.29 Å, none of the Ag–Ag pairs at 3.57 Å, none of the Ag–Cr pairs at 4.49 Å and all of the Ag–Ag pairs at 6.49 Å", "energy_meV_per_magnetic_atom": -7.5}, {"order": "Ag opposed to Cr (spins opposed in all of the Ag–Cr pairs at 3.29 Å, none of the Ag–Ag pairs at 3.57 Å, all of the Ag–Cr pairs at 4.49 Å and none of the Ag–Ag pairs at 6.49 Å)", "energy_meV_per_magnetic_atom": -3.4}, {"order": "parallel spins", "energy_meV_per_magnetic_atom": 0}]}, "structure": {"cell": {"a": 6.199, "b": 6.424, "c": 8.181, "alpha": 72.77, "beta": 83.53, "gamma": 88.07}, "sites": [["Rb", "1a", 0, 0, 0], ["Ag", "2i", 0.4227, 0.4915, 0.2183], ["Cr", "1g", 0, 0.5, 0.5], ["Cl", "2i", 0.1121, 0.5119, 0.7634], ["Cl", "2i", 0.2579, 0.226, 0.4843], ["Cl", "2i", 0.2622, 0.7647, 0.3507], ["Cl", "2i", 0.4965, 0.2214, 0.0608]], "relaxed_in": "r²SCAN+U+rVV10 (U = 1 eV on Cr)", "starting_structure": "a calculated one from the Alexandria database"}, "ground_state": {"method": "r²SCAN+U+rVV10", "program": "dft", "energy_above_hull_meV_per_atom": 55}, "notes_on_the_results": {"notes": ["By their coarse meshes of k-points, the list's energies can be several meV off.", "Spins are opposed in all of the Ag–Cr pairs at 3.30 Å and in none of the Ag–Ag pairs at 3.56 Å. The spins form (−1 1 1) layers 1.2 to 1.7 Å apart, three up and three down.", "This is the lowest state found from 17 collinear starts. The list's distances and energies, per Ag or Cr atom, are from rougher runs with fewer k-points, on the structure relaxed from parallel spins. With the two compared states relaxed and with the full k-points, this state lies 12.3 meV per Ag or Cr atom below parallel spins. The list leaves out further states, from −7.4 up.", "The electrons with a U may settle in several states, and this is the lowest that a search found in this cell.", "The crystal has moments on Ag, which has no U, and in our tests on such compounds the gap in r²SCAN+U+rVV10 was typically a third of HSE06's."]}}